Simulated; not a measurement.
{"material": "amorphous Hf₆₂Al₃₈ oxide", "family": "optical oxide films and glasses", "design": {"base": "Hf", "second": "Al", "second_percent": 38, "third": null, "third_percent": 0, "fourth": null, "fourth_percent": 0}, "nominal_atomic_percent": {"Al": 13.52, "Hf": 22.06, "O": 64.41}, "method": "One cell of this glass, which learned potentials quenched from the melt and DFT then relaxed. One cell's values scatter about the glass's. Springs kept the hot anions from pairing. So fast a quench leaves more disorder than a real glass has, and the composition may really crystallise or unmix. VASP then calculated the cells in r²SCAN+rVV10 at one k-point, without spin. A cell counts as relaxed if no force is over 0.15 eV/Å. A learned potential proposes how the ions follow a strain or a field, and directions in which it slides are pinned. That can leave one cell's modulus a fifth too high. The moduli are Voigt's averages, an upper bound. Neighbours are counted within 1.32 times the cation's usual distance to its three nearest anions, and their means are over the cations. The mean bond length averages each kind of bond's median. The formation energy is from the elements' crystals and molecules, whose runs had their own cutoff and k-meshes, with no correction. The electrons' responses are plain r²SCAN's. The spectrum is of independent electrons on a finer mesh, with the empty bands raised by HSE06's shift. Tauc's line is fitted where α is 30,000 to 200,000 per cm, and no gap is given where it ends well below the cells' lowest transitions. The index is at 633 nm, from ε∞ in a finite field, with that spectrum's dispersion.", "check_against_measurements": {"summary": "Against measurements on dense films and bulk glasses of oxides and oxynitrides, this method's mean error, and its root-mean-square error in a change, were: density 1% low and 5% (45 cases); Young's modulus 18% low and 21% (29 cases); index 1% high and 3% (34 cases); dielectric constant κ 3% low and 37% (76 cases); Tauc gap 13% low and 23% (31 cases, and 1 with no value). Over amorphous materials of all sorts, they were 1% high and 2% for 50 bond lengths, and 1% high and 13% for 53 coordination numbers. No formation energy or thermal conductivity was compared.", "properties": {"density": {"bar": "met", "least_change_taken_as_resolved": "12%"}, "Young's modulus": {"bar": "missed, with an error in a change of 21% (23% among films), against a bar of 11% and 64% for predicting no change", "least_change_taken_as_resolved": "26%"}, "refractive index": {"bar": "missed, with an error in a change of 4.1% among films, against a bar of 3.5% and 19% for predicting no change", "least_change_taken_as_resolved": "7%"}, "dielectric constant κ": {"bar": "missed, with an error in a change of 37% (45% among films), against a bar of 15% and 90% for predicting no change", "least_change_taken_as_resolved": "57%"}, "Tauc gap": {"bar": "missed, with an error in a change of 23%, against a bar of 9% and 39% for predicting no change", "least_change_taken_as_resolved": "26%"}, "mean bond length": {"bar": "missed, with an error in a change of 2.7% among films, against a bar of 2% and 22% for predicting no change", "least_change_taken_as_resolved": "4%"}, "mean coordination number": {"bar": "missed, with an error in a change of 13% (15% among films), against a bar of 10% and 69% for predicting no change", "least_change_taken_as_resolved": "17%"}}}, "atoms_in_the_cell": {"Al": 14, "Hf": 23, "O": 67}, "density_g_per_cm3": 7.592, "youngs_modulus_gpa": 136.882, "mean_coordination": 5.676, "mean_bond_length_angstrom": 2.015, "formation_energy_ev_per_atom": -3.532, "static_dielectric_constant": 18.213, "refractive_index": 1.97, "tauc_gap_ev": 5.616, "bulk_modulus_gpa": 110.889, "shear_modulus_gpa": 52.88, "electronic_dielectric_constant": 3.782, "hse06_gap_between_levels_at_gamma_ev": 5.656, "failures": [], "structure_from_the_learned_potential": {"cubic_cell_side_angstrom": 10.699, "positions_angstrom": {"Al": [[0.877, 7.287, 0.488], [10.617, 3.83, 9.328], [8.647, 10.18, 1.708], [4.573, 6.867, 7.583], [3.374, 2.712, 0.848], [10.647, 6.374, 8.28], [5.423, 2.987, 5.072], [9.675, 8.701, 9.714], [8.366, 3.47, 4.139], [6.366, 9.153, 8.868], [6.693, 0.989, 3.517], [1.877, 1.347, 8.683], [6.474, 8.898, 3.875], [5.934, 3.06, 9.727]], "Hf": [[3.082, 5.456, 10.428], [2.712, 7.29, 5.379], [0.055, 9.871, 6.791], [6.251, 5.96, 4.864], [0.947, 8.766, 3.179], [7.926, 4.0, 7.276], [0.799, 3.889, 1.807], [8.471, 7.232, 1.969], [4.028, 7.926, 2.242], [10.289, 5.739, 4.92], [4.681, 0.03, 10.683], [5.892, 5.038, 1.799], [2.806, 4.149, 7.478], [2.384, 8.993, 8.944], [2.938, 4.412, 4.085], [3.571, 0.327, 3.75], [0.866, 0.294, 0.796], [8.161, 0.719, 9.279], [0.254, 1.142, 4.144], [7.949, 0.612, 6.126], [4.686, 0.778, 7.336], [7.939, 7.701, 6.942], [8.593, 2.551, 1.253]], "O": [[10.0, 2.668, 2.876], [8.799, 8.831, 0.582], [2.915, 3.916, 2.092], [6.668, 10.252, 10.267], [7.513, 0.837, 1.994], [1.287, 5.496, 0.702], [6.731, 7.908, 5.303], [7.302, 5.84, 6.619], [3.941, 5.475, 8.474], [8.857, 9.396, 6.189], [3.075, 2.14, 7.668], [9.446, 3.993, 5.466], [9.722, 10.313, 8.683], [3.181, 7.933, 7.293], [3.236, 6.317, 3.682], [0.852, 10.028, 4.889], [1.151, 4.988, 8.532], [3.907, 3.63, 5.75], [7.915, 8.949, 2.863], [7.431, 5.907, 0.96], [8.048, 1.765, 4.41], [4.589, 6.333, 5.906], [6.342, 4.038, 8.392], [10.02, 3.713, 0.343], [2.063, 1.934, 4.132], [1.974, 10.49, 2.408], [0.872, 4.732, 3.632], [2.476, 0.315, 10.07], [1.715, 10.564, 7.715], [10.45, 7.396, 2.048], [9.476, 0.768, 0.41], [0.778, 7.44, 4.74], [1.96, 5.293, 5.929], [2.877, 3.499, 9.986], [5.146, 1.777, 3.784], [5.975, 7.042, 3.03], [6.818, 10.501, 7.732], [0.459, 2.249, 8.932], [2.309, 7.227, 9.889], [4.386, 6.207, 1.046], [7.523, 3.688, 2.532], [2.99, 8.794, 4.024], [1.517, 2.147, 1.074], [4.2, 8.906, 0.496], [8.308, 1.972, 7.719], [5.112, 4.517, 3.677], [4.12, 1.238, 1.44], [8.641, 6.092, 3.817], [10.052, 1.019, 5.932], [7.513, 2.432, 10.291], [0.687, 9.163, 10.506], [0.632, 8.197, 7.909], [4.454, 9.818, 8.702], [10.242, 6.978, 9.912], [2.085, 7.872, 1.76], [5.983, 7.69, 8.022], [6.026, 1.856, 6.349], [5.082, 9.651, 2.978], [8.12, 8.367, 8.815], [3.876, 0.117, 5.67], [9.372, 4.708, 8.447], [10.254, 10.404, 2.582], [6.755, 10.423, 4.725], [9.752, 6.639, 6.721], [5.089, 1.592, 9.311], [6.931, 3.956, 5.198], [5.149, 3.688, 0.494]]}}, "structure_relaxed_by_dft": {"cubic_cell_side_angstrom": 10.671, "positions_angstrom": {"Al": [[0.868, 7.234, 0.499], [10.584, 3.802, 9.309], [8.624, 10.168, 1.7], [4.579, 6.816, 7.557], [3.333, 2.696, 0.841], [10.637, 6.37, 8.267], [5.411, 2.973, 5.075], [9.677, 8.678, 9.676], [8.374, 3.455, 4.104], [6.353, 9.121, 8.856], [6.668, 0.987, 3.51], [1.889, 1.355, 8.682], [6.444, 8.862, 3.834], [5.891, 3.055, 9.677]], "Hf": [[3.082, 5.403, 10.413], [2.725, 7.308, 5.384], [0.105, 9.834, 6.798], [6.271, 5.938, 4.833], [0.933, 8.751, 3.174], [7.913, 3.97, 7.241], [0.785, 3.88, 1.827], [8.431, 7.225, 1.936], [3.988, 7.922, 2.204], [10.267, 5.737, 4.908], [4.687, 0.036, 0.026], [5.866, 5.034, 1.778], [2.791, 4.133, 7.456], [2.454, 8.957, 9.014], [2.96, 4.449, 4.07], [3.525, 0.349, 3.718], [0.86, 0.301, 0.78], [8.155, 0.709, 9.258], [0.194, 1.168, 4.169], [7.936, 0.579, 6.111], [4.664, 0.752, 7.316], [7.917, 7.679, 6.923], [8.545, 2.558, 1.24]], "O": [[9.927, 2.72, 2.897], [8.801, 8.824, 0.575], [2.917, 3.945, 2.062], [6.653, 10.203, 10.271], [7.482, 0.843, 1.985], [1.266, 5.453, 0.694], [6.72, 7.89, 5.279], [7.292, 5.813, 6.591], [3.93, 5.443, 8.458], [8.868, 9.36, 6.18], [3.062, 2.119, 7.616], [9.45, 3.975, 5.45], [9.737, 10.292, 8.67], [3.19, 7.904, 7.313], [3.258, 6.349, 3.665], [0.874, 10.045, 4.868], [1.136, 4.954, 8.489], [3.904, 3.636, 5.735], [7.905, 8.939, 2.85], [7.411, 5.88, 0.928], [8.059, 1.738, 4.396], [4.592, 6.323, 5.875], [6.297, 4.002, 8.322], [9.987, 3.698, 0.352], [2.024, 1.933, 4.085], [1.989, 10.423, 2.351], [0.889, 4.754, 3.631], [2.497, 0.356, 10.074], [1.757, 10.511, 7.75], [10.406, 7.367, 2.066], [9.442, 0.783, 0.421], [0.778, 7.453, 4.759], [1.978, 5.312, 5.907], [2.83, 3.446, 9.927], [5.129, 1.776, 3.785], [5.981, 7.048, 3.0], [6.808, 10.466, 7.722], [0.433, 2.2, 8.946], [2.279, 7.146, 9.858], [4.381, 6.234, 1.027], [7.46, 3.675, 2.522], [2.994, 8.798, 4.001], [1.512, 2.146, 1.109], [3.992, 8.897, 0.393], [8.288, 1.949, 7.693], [5.11, 4.524, 3.662], [4.12, 1.265, 1.468], [8.597, 6.055, 3.8], [10.04, 1.015, 5.977], [7.462, 2.425, 10.255], [0.718, 9.129, 10.496], [0.63, 8.159, 7.912], [4.48, 9.784, 8.693], [10.208, 6.948, 9.904], [2.053, 7.807, 1.777], [5.981, 7.654, 8.006], [6.009, 1.825, 6.333], [5.076, 9.637, 2.876], [8.113, 8.37, 8.79], [3.858, 0.119, 5.639], [9.33, 4.671, 8.441], [10.227, 10.415, 2.589], [6.718, 10.381, 4.705], [9.731, 6.604, 6.71], [5.046, 1.573, 9.309], [6.933, 3.919, 5.177], [5.086, 3.73, 0.443]]}}, "run_times": ["melt and quench on the learned potential PET-MAD-S 1.6 (with VASP's single points, to correct its pressure), 4 runs (101 to 104 atoms): 3,769 to 8,519 s each on 4 vCPUs (AMD EPYC, Intel Xeon).", "r²SCAN+rVV10 relaxation in VASP, 6 runs (101 to 104 atoms): 342 to 562 s each on 16 vCPUs (AMD EPYC, Intel Xeon).", "r²SCAN response to a field in VASP, 4 runs (101 to 104 atoms): 656 to 1,629 s each on 16 vCPUs (AMD EPYC, Intel Xeon).", "r²SCAN+rVV10 force constants in VASP, 4 runs (101 to 104 atoms): 468 to 982 s each on 16 vCPUs (AMD EPYC, Intel Xeon).", "r²SCAN+rVV10 elastic constants in VASP, 6 runs (101 to 104 atoms): 790 to 1,553 s each on 16 vCPUs (AMD EPYC, Intel Xeon).", "HSE06 levels in VASP, 4 runs (101 to 104 atoms): 134 to 232 s each on 16 vCPUs (AMD EPYC, Intel Xeon).", "r²SCAN optical spectrum in VASP, 4 runs (101 to 104 atoms): 490 to 878 s each on 16 vCPUs (AMD EPYC, Intel Xeon).", "melt and quench on the learned potential PET-MAD-S 1.6, 2 runs (104 atoms): 3,423 to 3,674 s each on 4 vCPUs (Intel Xeon)."]}